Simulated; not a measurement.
{"formula": "Mn2Am3Sb3O14", "space_group": "R-3m", "property": "magnetic ordering temperature, exchange couplings and magnons", "method": {"name": "r²SCAN+U (U = 1.7 eV on Mn) fit to collinear orders' energies, with a classical Monte Carlo", "program": "The DFT code and UppASD 6.0.2", "known_error": "On oxides and fluorides with a U it was mostly too low, and came within a quarter of the measured ordering temperature for 7 of 9 in our first test but only 1 of 11 in a second, where it gave 0.1 to 2 times the measured one, and it was far too high for a ferromagnetic iodide."}, "notes": ["The couplings are from the energies of collinear orders, with the relaxed crystal held. 24 runs were made, in cells of up to 44 atoms. The k-meshes have 32 to 64 points.", "The Curie–Weiss temperature is much rougher than an ordering temperature, and can have the wrong sign where couplings compete.", "With a U the couplings and magnons may still be too strong. Classical spins order too low, which can hide that in the temperature.", "An element's sites are numbered as they come in the structure.", "The remaining notes are on the crystal's structure and ground state.", "Nearly all the compounds of Am from which the hull is built are copies of like elements' compounds, so a missing competing phase is likelier than usual.", "A partly filled 5f shell has several states in r²SCAN, and a calculation can end in one that is up to 0.1 eV per atom above the lowest, with another gap and another ranking of the magnetic orders. In our tests against measurement, r²SCAN bound trivalent americium too weakly, by about 0.8 eV for each Am atom, and tetravalent by 0.4. So it can make americium divalent where it really isn't.", "The ground state's moments on americium are the spins alone, without the orbital moments that spin–orbit coupling brings. In trivalent americium, the usual kind, the orbital moment cancels the spin, so americium may really have no moment.", "r²SCAN puts the filled 5f levels of americium too high and the empty ones too low, so the real gap may be much wider than r²SCAN's, as it was by 1.5 to 2 eV in our tests of three dioxides.", "The ground state's two gaps alone don't show whether spin–orbit coupling has inverted the bands.", "With spin–orbit coupling a gap in r²SCAN+U is usually too narrow, unless the bands are inverted, so it needn't be nearer the real one than the gap without.", "r²SCAN+U can choose the wrong magnetic order, or give one to a crystal that really has none."], "structure": {"cell": {"a": 7.484, "c": 17.581}, "sites": [["Mn", "3a", 0, 0, 0], ["Mn", "3b", 0, 0, 0.5], ["Am", "9d", 0.5, 0, 0.5], ["Sb", "9e", 0.5, 0, 0], ["O", "6c", 0, 0, 0.1158], ["O", "18h", 0.133, 0.867, 0.6854], ["O", "18h", 0.1491, 0.8509, 0.4433]], "relaxed_in": "r²SCAN+U (U = 1.7 eV on Mn)", "starting_structure": "a guess, made by putting other elements into another crystal's structure, with its cell estimated from like compounds, by learned potentials and a fit to DFT's volumes"}, "values": {"curie_temperature_K": null}, "ground_state": {"method": "r²SCAN+U", "program": "dft", "energy_above_hull_meV_per_atom": 0, "magnetic_order": "ferrimagnetic"}, "notes_on_the_results": {"notes": ["Because of the f moments of Am, none of the figures below is given as a value.", "They are fitted to E = −Σ J e·e over pairs of unit vectors, so a positive J favours parallel spins. There are 16 couplings, out to 7.5 Å, which take in those of longer bonds. Of the couplings, 2 are too small to tell from none, and taken as none. The fit has no separate term for one bond within that reach, at 7.48 Å, so its coupling is either missing or taken in by others. The fit misses the energies by 0.02 meV per spin, where those energies span 8.2 meV per spin. The spins are Mn1 5.0, Mn2 5.0 and Am 6.0 μB, by the orders' net moments. Spin–orbit coupling is left out, and the functional describes the f moments of Am badly, so what follows may be far from the truth.", "The chief couplings in meV, each with the first atom's number of such neighbours and how their spins lie: Mn1–Am −2.07 (6 at 3.64 Å, opposed), +0.03 (12 at 6.42 Å, opposed); Mn2–Am +1.18 (6 at 3.74 Å, parallel), −0.04 (6 at 6.25 Å, parallel), +0.05 (6 at 6.48 Å, parallel); Am–Am +2.04 (4 at 3.74 Å, parallel), −0.05 (4 at 6.25 Å, parallel), −0.03 (4 at 6.48 Å, parallel), +0.08 (2 at 7.48 Å, parallel); Mn1–Mn2 −0.14 (6 at 5.22 Å, opposed); Mn1–Mn1 +0.06 (6 at 7.28 Å, parallel), −0.11 (6 at 7.48 Å, parallel); Mn2–Mn2 −0.09 (6 at 7.28 Å, parallel), −0.11 (6 at 7.48 Å, parallel).", "All of one atom's couplings add up to: Mn1 +12.6, Mn2 +6.76, Am +14.4 meV. In such a sum each counts as positive where it favours this order. In the model, parallel spins lie 5.2 meV per spin above this order, with the structure held.", "In the model this order is stable against every small turn, so no spiral, canting or other order lies lower.", "In a classical Monte Carlo (UppASD) it orders at 34 K, against 51 K in mean field. The Curie–Weiss temperature is +12 K for these classical spins. In a ferrimagnet the Curie–Weiss temperature describes only the susceptibility far above the transition, and says little about the transition itself.", "Magnons, by UppASD's linear spin-wave theory without anisotropy: their band is 6.4 meV wide, and the stiffness D of ħω = Dq² is 14 meV Å², the geometric mean of three principal values that run from 9.8 to 17. That is an exchange stiffness A of 0.36 pJ/m.", "With the same couplings, quantum spins that all had one S would have mean-field and Curie–Weiss temperatures (S + 1)/S times as large as these classical ones. But the model's moments differ in size, and if the real spins do too, no such factor holds."]}, "run_times": {"this_property": ["r²SCAN+U single point, 4 runs (22 atoms, 4×4×4 k-mesh, spin-polarised): 95 s to 1.7 min each on 4 vCPUs (Intel Xeon), summing to 6.6 min.", "r²SCAN+U single point, 20 runs (spin-polarised): from 39 s to 3.3 min (both of those: 44 atoms, 32 k-points) on 16 vCPUs (Intel Xeon), summing to 36 min.", "UppASD, classical Heisenberg Monte Carlo temperature scan with the model's ground state and spin waves (5 spins and 75 couplings per cell, supercells of some thousands of spins): 18 s on 16 vCPUs (Intel Xeon).", "Together these used 10 vCPU-hours."]}}